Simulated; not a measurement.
{"formula": "KCu2VBr8", "space_group": "P-1", "property": "band gap", "method": {"name": "HSE06, without phonons or spin–orbit coupling", "program": "dft", "known_error": "In our tests on 44 magnetic insulators of 3d metals, HSE06 missed the measured gap, mostly an edge of absorption, by 0.7 eV on average, and was usually too wide."}, "notes": ["Whether the gap is direct is judged in the zone of the magnetic cell, which is twice as large as the crystal's primitive cell and folds its bands.", "HSE06 can hold up moments and open a false gap in a compound that is really a metal, as many with one d electron or a mixed valence are.", "The remaining notes are on the crystal's structure and ground state.", "r²SCAN binds monovalent Cu in halides too weakly against divalent Cu and the metal, by 0.3 to 0.5 eV for each Cu atom in our tests against measurement. So it makes the real CuCl, CuBr and CuI unstable, and halides with less Cu too stable.", "r²SCAN+rVV10 can choose the wrong magnetic order, or give one to a crystal that really has none."], "caution": "Some of these results are doubtful; see the notes after them.", "structure": {"cell": {"a": 6.322, "b": 6.695, "c": 8.559, "alpha": 71.24, "beta": 80.27, "gamma": 83.26}, "sites": [["K", "1a", 0, 0, 0], ["Cu", "2i", 0.4665, 0.5284, 0.8105], ["V", "1g", 0, 0.5, 0.5], ["Br", "2i", 0.0798, 0.513, 0.7789], ["Br", "2i", 0.1545, 0.8345, 0.3668], ["Br", "2i", 0.3587, 0.3018, 0.4597], ["Br", "2i", 0.5004, 0.7764, 0.9565]], "relaxed_in": "r²SCAN+rVV10", "starting_structure": "a calculated one from the Alexandria database"}, "values": {"band_gap_eV": 0.56, "gap_type": "indirect", "least_direct_gap_eV": 0.6}, "ground_state": {"method": "r²SCAN+rVV10", "program": "dft", "energy_above_hull_meV_per_atom": 64, "band_gap_eV": 0.18, "magnetic_order": "antiferromagnetic"}, "notes_on_the_results": {"notes": ["HSE06's state is the lower of two that were found with the d or f orbitals filled differently, by 4 meV per atom."]}, "run_times": {"this_property": ["HSE06 single point with band energies, 3 runs (24 atoms, 18 k-points, spin-polarised): from 1.9 min to 2.4 min (both of those: bands at 8 k-points) on 32 vCPUs (Intel Xeon), summing to 6.7 min.", "PBEsol+U single point, 6 runs (24 atoms, 4 k-points, spin-polarised): 16 to 23 s each on 4 vCPUs (Intel Xeon), summing to 2.1 min.", "PBEsol+U search for the lowest filling of the orbitals (24 atoms, 4 k-points, spin-polarised, light settings): 12 min on 4 vCPUs (Intel Xeon).", "Together these used 4.5 vCPU-hours."]}}